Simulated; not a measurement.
{"formula": "TlAc2PuO8", "space_group": "P2/m", "property": "altermagnetism and spin splitting", "method": {"name": "r²SCAN", "program": "dft", "known_error": "Its classing of a given order agreed with a second analysis for all 137 antiferromagnets in our tests, so it is as sure as the calculated order and structure."}, "notes": ["These values belong to the calculated collinear order, which may well not be the real one, and another order would have others.", "The values leave out spin–orbit coupling.", "The remaining notes are on the crystal's structure and ground state.", "A partly filled 5f shell has several states in r²SCAN, and a calculation can end in one that is up to 0.1 eV per atom above the lowest, with another gap and another ranking of the magnetic orders.", "The moments on plutonium are the spins alone, without the orbital moment, which opposes the spin and is usually as large or larger. The real moments on plutonium, and their order, may be quite different, or they may vanish.", "r²SCAN puts the filled 5f levels of plutonium too high and the empty ones too low, so the real gap may be much wider than r²SCAN's, as it was by 1.5 to 2 eV in our tests of three dioxides.", "With spin–orbit coupling a gap in r²SCAN is usually too narrow, so it needn't be nearer the real one than the gap without.", "r²SCAN can choose the wrong magnetic order, or give one to a crystal that really has none."], "caution": "The crystal's structure or ground state is in some doubt; see the notes after the results.", "values": {"is_altermagnet": false, "largest_spin_moment_within_a_sphere_μB": 1.16}, "structure": {"cell": {"a": 4.371, "b": 8.07, "c": 5.542, "beta": 98.35}, "sites": [["Tl", "1a", 0, 0, 0], ["Ac", "2l", 0.5, 0.2583, 0.5], ["Pu", "1b", 0, 0.5, 0], ["O", "2m", 0.3643, 0, 0.2546], ["O", "2n", 0.3985, 0.5, 0.2112], ["O", "4o", 0.0735, 0.3057, 0.7733]], "relaxed_in": "r²SCAN", "starting_structure": "a calculated one from the Alexandria database"}, "ground_state": {"method": "r²SCAN", "program": "dft", "energy_above_hull_meV_per_atom": 47, "magnetic_order": "antiferromagnetic", "kind_of_order_is_decided_in_this_method": false}, "notes_on_the_results": {"notes": ["In the calculated order, spins are parallel out to 4.37 Å, and opposed in all of the Pu–Pu pairs at 5.54 Å and in all at 6.54 Å. The real crystal's pattern can be another.", "It isn't an altermagnet, since a translation takes one spin's atoms to the other's, which makes the two spins' bands the same at every k-point. None of the orders that were searched is one.", "The remaining notes are on the crystal's structure and ground state.", "The magnetic order is undecided, since the lowest states are too close to rank with confidence.", "The gap depends on the order: in r²SCAN and on the same k-points, another state, with a net moment of 1.0 μB per formula unit, has a gap that is 0.12 eV narrower."]}}